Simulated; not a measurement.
{"series": "Loss of NH2Me from MMe3(NH2Me) as a neutral molecule, in the gas", "what_changes": "the central atom, M", "about": "These values are gathered from the members' own records, and the series may have further members that aren't given here. A pair of members is compared in the methods that have both. The methods disagree on it if two put it in opposite orders, each by more than any stated margin, and it's otherwise too close to tell if one is within that margin. Signs are counted likewise. A percentage is null where the mean size is within the margin. Agreement between methods doesn't show that they're right.", "quantities": [{"quantity": "the reaction's enthalpy at 298 K, in kJ/mol", "methods_and_checks": ["Single points, in Gaussian bases, on PBE0-D3(BJ) structures, with shared vibrational and spin–orbit terms. CCSD(T) is in a triple-zeta basis, with MP2's correction to quadruple zeta. A member may never have been made. The check that follows covers only the members that are marked as within it. On 25 measured binding enthalpies of neutral ligands (mostly CO on transition metals, and amines and ethers on group 13), ωB97M-V is off by a mean of 13 kJ/mol (12%), and misses the marks that were set beforehand."], "members": [{"member": "BMe3(NH2Me)", "note": "It's within the check.", "ωB97M-V": 72.9, "PBE0-D3(BJ)": 77.6, "r²SCAN-D4": 73.4, "ωB97M(2)": 77.6, "CCSD(T)": 79.7}, {"member": "AlMe3(NH2Me)", "note": "It's within the check.", "ωB97M-V": 109.5, "PBE0-D3(BJ)": 110.7, "r²SCAN-D4": 112.8, "ωB97M(2)": 110.1, "CCSD(T)": 112.7}, {"member": "GaMe3(NH2Me)", "note": "It's within the check.", "ωB97M-V": 77.5, "PBE0-D3(BJ)": 77.1, "r²SCAN-D4": 80.8, "ωB97M(2)": 80.5, "CCSD(T)": 82.3}, {"member": "InMe3(NH2Me)", "note": "It's within the check.", "ωB97M-V": 71.7, "PBE0-D3(BJ)": 69.2, "r²SCAN-D4": 72.7, "ωB97M(2)": 73.4, "CCSD(T)": 73.7}], "agreement": {"margin": 4.0, "all methods": {"on_each_member's_sign": {"agree": 4, "disagree": 0}, "on_each_pair's_order": {"agree": 4, "disagree": 0, "too_close_to_tell": 2}}, "PBE0-D3(BJ) against ωB97M-V": {"on_each_member's_sign": {"agree": 4, "disagree": 0}, "on_each_pair's_order": {"agree": 4, "disagree": 0, "too_close_to_tell": 2}, "mean_difference": 0.75, "mean_absolute_difference_as_percent_of_the_mean_size": 2.7, "mean_absolute_difference_in_changes_between_members_as_percent_of_their_mean_size": 19.7}, "r²SCAN-D4 against ωB97M-V": {"on_each_member's_sign": {"agree": 4, "disagree": 0}, "on_each_pair's_order": {"agree": 5, "disagree": 0, "too_close_to_tell": 1}, "mean_difference": 2.02, "mean_absolute_difference_as_percent_of_the_mean_size": 2.4, "mean_absolute_difference_in_changes_between_members_as_percent_of_their_mean_size": 9.1}, "ωB97M(2) against ωB97M-V": {"on_each_member's_sign": {"agree": 4, "disagree": 0}, "on_each_pair's_order": {"agree": 4, "disagree": 0, "too_close_to_tell": 2}, "mean_difference": 2.5, "mean_absolute_difference_as_percent_of_the_mean_size": 3.0, "mean_absolute_difference_in_changes_between_members_as_percent_of_their_mean_size": 11.5}, "CCSD(T) against ωB97M-V": {"on_each_member's_sign": {"agree": 4, "disagree": 0}, "on_each_pair's_order": {"agree": 4, "disagree": 0, "too_close_to_tell": 2}, "mean_difference": 4.2, "mean_absolute_difference_as_percent_of_the_mean_size": 5.1, "mean_absolute_difference_in_changes_between_members_as_percent_of_their_mean_size": 13.6}}}, {"quantity": "the length of the bond that breaks, in Å", "methods_and_checks": ["Relaxed in PBE0-D3(BJ), in the DFT code. On 33 measured gas-phase bond lengths, PBE0-D3(BJ) is off by a mean of 0.009 Å (0.5%), and passes the marks that were set beforehand."], "members": [{"member": "BMe3(NH2Me)", "PBE0-D3(BJ)": 1.669}, {"member": "AlMe3(NH2Me)", "PBE0-D3(BJ)": 2.066}, {"member": "GaMe3(NH2Me)", "PBE0-D3(BJ)": 2.171}, {"member": "InMe3(NH2Me)", "PBE0-D3(BJ)": 2.411}]}]}